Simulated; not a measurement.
{"formula": "W2Rh9Cu", "space_group": "P4/mmm", "property": "relaxed structure and formation energy", "method": {"name": "r²SCAN", "program": "dft", "known_error": "On alloys and other crystals with few anions or none in our tests, it missed measured formation enthalpies by 0.05 eV per atom and volumes by 1.5% on average. Its competing phases and elements may have used any of our builds. Put on one zero, their energies agreed within 0.13 meV per atom in nine of ten, but about one magnetic run in fifty ended in another state."}, "notes": ["A learned potential took the relaxation's first steps, and DFT finished it. No distortion of lower symmetry was looked for, except any that an order of spins or orbitals brings, so the crystal may be unstable against one.", "The values with spin–orbit coupling rest on a further run, with no atom moved. All the others leave it out.", "The hull is built from a list of measured and predicted phases of these elements, in the same method. Most of those were relaxed by a learned potential and then loosely by DFT, which in a few left the potential's cell as it was.", "In our tests the cohesive energies of 22 transition metals missed by 0.4 eV per atom on average, and a compound carries its elements' errors in proportion.", "The states at the Fermi level are averaged over about 0.1 eV.", "A label such as Rh1 counts that element's sites, in the structure's order.", "The formation energy is relative to bcc W, fcc Rh and fcc Cu.", "Our list of phases has no other structure of this formula, so none was compared."], "structure": {"cell": {"a": 3.824, "c": 11.369}, "sites": [["W", "2g", 0, 0, 0.3249], ["Rh", "1c", 0.5, 0.5, 0], ["Rh", "2e", 0, 0.5, 0.5], ["Rh", "2h", 0.5, 0.5, 0.3345], ["Rh", "4i", 0, 0.5, 0.1684], ["Cu", "1a", 0, 0, 0]], "relaxed_in": "r²SCAN", "before_relaxation": {"source": "a calculated one from the Alexandria database", "space_group": "P4/mmm", "cell": {"a": 3.857, "c": 11.563}, "sites": [["W", "2g", 0, 0, 0.3257], ["Rh", "1c", 0.5, 0.5, 0], ["Rh", "2e", 0, 0.5, 0.5], ["Rh", "2h", 0.5, 0.5, 0.335], ["Rh", "4i", 0, 0.5, 0.1691], ["Cu", "1a", 0, 0, 0]]}}, "values": {"formation_energy_eV_per_atom": -0.186, "energy_above_hull_meV_per_atom": 12, "cohesive_energy_eV_per_atom": 5.92, "band_gap_eV": 0.0, "states_at_fermi_level_per_eV_per_atom": 0.6, "unenhanced_sommerfeld_coefficient_mJ_per_K2_per_mol_of_atoms": 1.42, "density_g_per_cm3": 13.56, "volume_Å3_per_atom": 13.85, "magnetic_order": "none", "formation_energy_with_spin_orbit_eV_per_atom": -0.179, "band_gap_with_spin_orbit_eV": 0.0, "states_at_fermi_level_with_spin_orbit_per_eV_per_atom": 0.62, "dimensions_of_bonding": 3, "is_polar": false, "nearest_neighbours_Å": {"W–Rh": 2.61, "Rh–Rh": 2.68, "Rh–Cu": 2.7}, "neighbours": {"W": "12 Rh (4 at 2.61, 4 at 2.71 and 4 at 2.76 Å) [cuboctahedron]", "Rh1": "4 Cu at 2.70 Å and 8 Rh at 2.71 Å [cuboctahedron]", "Rh2": "8 Rh (4 at 2.68 and 4 at 2.70 Å) and 4 W at 2.76 Å [cuboctahedron]", "Rh3": "8 Rh (4 at 2.68 and 4 at 2.69 Å) and 4 W at 2.71 Å [cuboctahedron]", "Rh4": "2 W at 2.61 Å, 8 Rh (2 at 2.69, 4 at 2.70 and 2 at 2.71 Å) and 2 Cu at 2.71 Å [cuboctahedron]", "Cu": "12 Rh (4 at 2.70 and 8 at 2.71 Å) [cuboctahedron]"}, "shortest_distances_of_other_pairs_Å": {"W–Cu": 3.69, "W–W": 3.82, "Cu–Cu": 3.82}, "lowest_mixture_of_other_formulas": [{"formula": "WRh5", "space_group": "Cmmm", "share_of_atoms": 0.75, "formation_energy_eV_per_atom": -0.202, "structure_is_from": "Alexandria"}, {"formula": "WRh3", "space_group": "P6_3/mmc", "share_of_atoms": 0.167, "formation_energy_eV_per_atom": -0.28, "structure_is_from": "the Materials Project"}, {"formula": "Cu", "share_of_atoms": 0.083}], "energy_above_that_mixture_meV_per_atom": 12}, "notes_on_the_results": {"notes": ["No lower state came from starting with parallel or opposed spins."]}, "run_times": {"relaxation_and_ground_state": ["The learned potential PET-MAD, first guess at the structure, which DFT may not use (12 atoms): 11 s on 4 vCPUs (AMD EPYC).", "r²SCAN single point, 9 runs (12 atoms): from 11 s (50 k-points, spin-polarised) to 38 s (243 k-points, spin-polarised, light settings) on 4 vCPUs, summing to 2.8 min.", "r²SCAN single point, 3 runs (24 atoms, spin-polarised, light settings): from 9 s (98 k-points) to 50 s (128 k-points) on 16 vCPUs, summing to 71 s.", "r²SCAN relaxation (12 atoms, 256 k-points, 5 steps): 6 s on 16 vCPUs (AMD EPYC).", "r²SCAN single point with band energies (12 atoms, 256 k-points, bands at 126 k-points): 20 s on 16 vCPUs (Intel Xeon).", "r²SCAN single point with density of states (12 atoms, 128 k-points, 1,024-point k-mesh for the density of states): 37 s on 4 vCPUs (Intel Xeon).", "r²SCAN+SOC single point with density of states (12 atoms, 128 k-points, 1,024-point k-mesh for the density of states): 40 s on 16 vCPUs (Intel Xeon).", "Together these used 51 vCPU-minutes."]}}